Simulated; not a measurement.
{"formula": "Mg4CdS5", "space_group": "P3m1", "property": "band gap under pressure", "method": {"name": "r²SCAN, from cells of slightly less and more volume with the shape and atoms relaxed, at 0 K", "program": "dft", "known_error": "In our tests of r²SCAN on nine mostly stiff crystals without moments, the gap's dE/d ln V was on average 1.0 eV from the measured one and its dE/dP 7 meV per GPa, though a soft crystal's error per GPa can be many times that."}, "notes": ["The remaining notes are on the crystal's structure and ground state.", "The gap in r²SCAN is typically 20 to 30% too narrow, by our tests."], "values": {"gap_slope_with_pressure_meV_per_GPa": 39.0, "gap_slope_with_log_volume_eV": -2.33, "least_direct_gap_slope_with_log_volume_eV": -2.33, "hydrostatic_bulk_modulus_GPa": 59.7}, "structure": {"cell": {"a": 4.055, "c": 32.621}, "sites": [["Mg", "1a", 0, 0, 0], ["Mg", "1a", 0, 0, 0.1967], ["Mg", "1a", 0, 0, 0.3936], ["Mg", "1a", 0, 0, 0.5905], ["Mg", "1a", 0, 0, 0.7954], ["Mg", "1b", "1/3", "2/3", 0.0983], ["Mg", "1b", "1/3", "2/3", 0.2952], ["Mg", "1b", "1/3", "2/3", 0.4921], ["Cd", "1b", "1/3", "2/3", 0.6916], ["Cd", "1b", "1/3", "2/3", 0.8963], ["S", "1a", 0, 0, 0.1215], ["S", "1a", 0, 0, 0.3184], ["S", "1a", 0, 0, 0.5153], ["S", "1a", 0, 0, 0.72], ["S", "1a", 0, 0, 0.9246], ["S", "1b", "1/3", "2/3", 0.023], ["S", "1b", "1/3", "2/3", 0.2199], ["S", "1b", "1/3", "2/3", 0.4168], ["S", "1b", "1/3", "2/3", 0.6134], ["S", "1b", "1/3", "2/3", 0.8181]], "relaxed_in": "r²SCAN", "starting_structure": "a calculated one from the Alexandria database"}, "ground_state": {"method": "r²SCAN", "program": "dft", "energy_above_hull_meV_per_atom": 21, "band_gap_eV": 2.7, "magnetic_order": "none"}, "notes_on_the_results": {"notes": ["With 2% less and more volume (steps of 0.02 in ln V), and the shape and atoms relaxed, the pressure changes by +1.24 and −1.15 GPa, which is a bulk modulus of 59.7 GPa. Each 1% of volume changes a by 0.32% and c by 0.35%.", "The r²SCAN gap changes by +47 meV when squeezed and by −46 meV when stretched, so dE/d ln V is −2.33 eV and dE/dP is 39.0 meV per GPa.", "The gap stays direct, so the least direct gap has nearly the same slope."]}, "run_times": {"this_property": ["r²SCAN relaxation in a fixed cell, 5 runs (20 atoms, 144 k-points): from 13 s (1 step) to 54 s (6 steps) on 16 vCPUs (AMD EPYC), summing to 2.6 min.", "r²SCAN single point with band energies, 3 runs (20 atoms, 36 k-points, bands at 20 k-points): 7 to 11 s each on 16 vCPUs (AMD EPYC), summing to 26 s.", "Together these used 48 vCPU-minutes."]}}